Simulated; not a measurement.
{"formula": "RhAu3Zn4", "space_group": "P4/mmm", "property": "plasma frequency and Fermi velocity", "method": {"name": "r²SCAN", "program": "The DFT code and BoltzTraP2 26.3.1", "known_error": "In our tests on 28 metals, its plasma frequencies missed the measured ones by 13% in the median and were mostly too high, most of all in the magnets Fe and FeSn, at 1.7 and 2.6 times the measured."}, "notes": ["BoltzTraP2 interpolated the bands from 2673 irreducible k-points. The sums over the Fermi surface are at 300 K, without spin–orbit coupling. The plasma frequency is Drude's, unscreened. All electrons are taken to have one mean free path λ, which isn't calculated. Correlations that make electrons heavier are left out."], "structure": {"cell": {"a": 3.1, "c": 12.489}, "sites": [["Rh", "1a", 0, 0, 0], ["Au", "1b", 0, 0, 0.5], ["Au", "2g", 0, 0, 0.2405], ["Zn", "2h", 0.5, 0.5, 0.1107], ["Zn", "2h", 0.5, 0.5, 0.3705]], "relaxed_in": "r²SCAN", "starting_structure": "a calculated one from the Alexandria database"}, "values": {"plasma_frequency_eV": 6.77, "rms_fermi_velocity_1e5_m_per_s": 10.5, "resistivity_times_mean_free_path_1e-16_ohm_m2": 11.8, "lowest_plasma_frequency_eV": 5.74, "highest_plasma_frequency_eV": 7.24, "resistivity_times_mean_free_path_along_best_axis_1e-16_ohm_m2": 10.2, "resistivity_times_mean_free_path_along_worst_axis_1e-16_ohm_m2": 17.2}, "ground_state": {"method": "r²SCAN", "program": "dft", "energy_above_hull_meV_per_atom": 23, "magnetic_order": "none"}, "notes_on_the_results": {"notes": ["The plasma frequency is 7.24 eV in the ab plane and 5.74 along c, with a root mean square of 6.77. On their own k-mesh, these sums have 0.24 states per eV and atom at the Fermi level.", "The resistivity times λ is 10.2 × 10⁻¹⁶ Ω m² in the ab plane and 17.2 along c, with a harmonic mean of 11.8."]}, "run_times": {"this_property": ["r²SCAN single point with band energies, 2 runs (8 atoms, 392 k-points): 16 s (bands at 84 k-points) and 24 s (bands at 180 k-points) on 4 vCPUs (AMD EPYC).", "r²SCAN single point with band energies, 8 runs (8 atoms, 392 k-points): from 11 s (bands at 320 k-points) to 27 s (bands at 1,337 k-points) on 16 vCPUs (AMD EPYC), summing to 2.2 min.", "BoltzTraP2, band interpolation and Boltzmann transport, 5 runs (8 atoms, 7 bands): from 12 s (396 irreducible k-points) to 80 s (2,673 irreducible k-points) on 4 vCPUs (AMD EPYC), summing to 2.6 min.", "Together these used 48 vCPU-minutes."]}}